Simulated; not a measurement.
{"material": "amorphous C₆₂Si₂₀N₁₀H₈ at 2.224 g/cm³", "family": "covalent amorphous films", "design": {"base": "C", "second": "N", "second_percent": 10, "third": "H", "third_percent": 8, "fourth": "Si", "fourth_percent": 20, "packing": 76}, "nominal_atomic_percent": {"C": 62.0, "H": 8.0, "N": 10.0, "Si": 20.0}, "method": "One cell of this glass, which learned potentials quenched from the melt and DFT then relaxed. One cell's values scatter about the glass's. Springs hindered gas molecules from forming while it was hot, and where there is Si they also hinder any O from bonding to C or H. The density is an input. So fast a quench leaves far more dangling bonds than a real film has, and the composition may really crystallise or unmix. VASP then calculated the cells in r²SCAN+rVV10 at one k-point, without spin. A cell counts as relaxed if no force is over 0.15 eV/Å. A learned potential proposes how the ions follow a strain or a field, and directions in which it slides are pinned. That can leave one cell's modulus a fifth too high. The moduli are Voigt's averages, an upper bound. Neighbours are counted within 0.4 Å of the sum of their covalent radii but not across four-membered rings, and their means are over the atoms other than hydrogen. The mean bond length averages each kind of bond's median, and leaves out bonds to hydrogen. The formation energy is from the elements' crystals and molecules, whose runs had their own cutoff and k-meshes, with no correction. The electrons' responses are plain r²SCAN's. The spectrum is of independent electrons on a finer mesh, with the empty bands raised by HSE06's shift. The index is at 633 nm, from ε∞ in a finite field, with that spectrum's dispersion. A defect's absorption can pull a cell's index below √ε∞.", "check_against_measurements": {"summary": "Against measurements on deposited films, at their measured densities, this method's mean error, and its root-mean-square error in a change, were: Young's modulus 15% high and 31% (9 cases, and 4 with no value); index 31% high and 76% (10 cases, and 7 with no value); dielectric constant κ 4% low and 23% (13 cases, and 1 with no value). Over amorphous materials of all sorts, they were 1% high and 2% for 50 bond lengths, and 1% high and 13% for 53 coordination numbers. The index did no better than predicting no change. No formation energy or thermal conductivity was compared.", "properties": {"Young's modulus": {"bar": "missed, with an error in a change of 31%, against a bar of 22% and 143% for predicting no change", "least_change_taken_as_resolved": "37%"}, "dielectric constant κ": {"bar": "missed, with an error in a change of 23%, against a bar of 15% and 40% for predicting no change", "least_change_taken_as_resolved": "27%"}, "mean bond length": {"bar": "missed, with an error in a change of 2.7% among films, against a bar of 2% and 22% for predicting no change", "least_change_taken_as_resolved": "4%"}, "mean coordination number": {"bar": "missed, with an error in a change of 13% (15% among films), against a bar of 10% and 69% for predicting no change", "least_change_taken_as_resolved": "17%"}}, "failed": {"refractive index": "an error in a change of 76%, against a bar of 3.5% and 18% for predicting no change"}}, "atoms_in_the_cell": {"C": 64, "H": 8, "N": 10, "Si": 21}, "density_g_per_cm3": 2.224, "youngs_modulus_gpa": 164.89, "mean_coordination": 3.242, "mean_bond_length_angstrom": 1.653, "formation_energy_ev_per_atom": 0.209, "pressure_gpa": -2.666, "bulk_modulus_gpa": 114.966, "shear_modulus_gpa": 65.383, "hse06_gap_between_levels_at_gamma_ev": 0.964, "failures": ["It gave no response to a field. The electrons didn't reach self-consistency."], "structure_from_the_learned_potential": {"cubic_cell_side_angstrom": 10.4, "positions_angstrom": {"C": [[7.057, 4.913, 7.122], [9.409, 7.314, 8.142], [8.258, 7.198, 1.249], [9.831, 4.522, 1.045], [9.964, 9.603, 7.399], [3.149, 1.042, 0.256], [1.199, 8.772, 2.524], [5.774, 5.166, 0.112], [5.74, 4.869, 7.144], [8.413, 8.967, 9.861], [9.877, 0.056, 8.539], [0.36, 4.994, 1.941], [3.448, 4.615, 0.884], [1.576, 1.544, 2.107], [1.811, 2.966, 1.887], [9.567, 8.316, 7.109], [0.129, 7.753, 2.106], [2.727, 3.381, 0.948], [1.804, 9.572, 1.238], [5.631, 9.832, 3.972], [3.393, 5.801, 1.721], [9.415, 5.384, 10.301], [10.386, 3.78, 8.543], [4.475, 4.726, 6.753], [2.007, 8.794, 0.12], [4.273, 9.384, 4.045], [9.166, 8.032, 1.979], [1.004, 1.397, 7.238], [2.293, 8.849, 8.121], [4.789, 7.695, 2.449], [0.181, 5.412, 6.904], [5.807, 6.222, 1.0], [5.893, 2.143, 1.921], [9.464, 2.23, 10.367], [9.867, 5.995, 7.976], [8.29, 0.702, 1.578], [10.146, 2.486, 9.094], [8.962, 0.877, 0.246], [6.13, 8.114, 2.361], [8.917, 7.652, 9.418], [2.27, 6.686, 2.135], [2.21, 0.574, 1.214], [6.564, 9.21, 3.073], [4.516, 3.042, 9.89], [2.456, 7.91, 2.763], [0.077, 1.325, 8.337], [4.621, 4.354, 0.08], [9.048, 10.215, 9.684], [5.31, 10.164, 6.814], [9.824, 5.016, 9.025], [0.858, 6.443, 1.715], [4.703, 0.671, 8.016], [1.207, 4.006, 2.8], [4.624, 6.521, 1.717], [3.406, 2.419, 0.118], [2.503, 9.597, 6.859], [0.531, 4.115, 7.233], [5.972, 2.516, 5.496], [8.838, 6.645, 0.025], [6.816, 7.294, 1.328], [9.357, 3.145, 1.021], [2.787, 9.137, 9.365], [3.786, 8.374, 3.135], [0.748, 1.224, 3.176]], "H": [[4.831, 2.331, 2.074], [1.454, 7.875, 0.042], [6.633, 4.924, 9.896], [1.484, 8.121, 8.092], [9.208, 6.91, 4.704], [0.877, 6.444, 0.613], [7.658, 0.467, 5.5], [0.473, 5.9, 5.989]], "N": [[6.732, 2.825, 2.675], [6.812, 5.24, 4.22], [5.658, 9.93, 0.192], [2.562, 5.844, 4.899], [4.258, 3.836, 3.959], [6.028, 7.894, 8.693], [2.932, 2.274, 5.977], [7.193, 7.688, 5.91], [4.476, 7.612, 6.298], [9.197, 9.516, 4.278]], "Si": [[8.826, 8.174, 5.402], [8.352, 9.548, 2.733], [2.848, 4.841, 3.606], [0.48, 9.98, 3.917], [6.97, 3.026, 7.046], [4.19, 10.278, 9.652], [3.948, 9.218, 5.869], [4.264, 3.231, 5.611], [1.204, 2.814, 6.155], [6.581, 0.96, 0.616], [3.727, 6.158, 5.992], [2.913, 1.054, 7.249], [7.148, 5.994, 5.613], [5.934, 8.288, 7.111], [0.161, 2.799, 3.943], [6.042, 3.774, 4.016], [0.868, 10.193, 6.228], [6.197, 0.621, 5.403], [5.77, 2.044, 8.917], [6.622, 8.599, 10.046], [8.558, 2.372, 2.503]]}}, "structure_relaxed_by_dft": {"cubic_cell_side_angstrom": 10.4, "positions_angstrom": {"C": [[7.03, 4.994, 7.089], [9.472, 7.289, 8.144], [8.277, 7.301, 1.191], [9.817, 4.518, 1.057], [9.955, 9.591, 7.402], [3.159, 1.046, 0.255], [1.232, 8.759, 2.529], [5.8, 5.167, 0.085], [5.73, 4.829, 7.126], [8.448, 8.929, 9.896], [9.922, 0.03, 8.567], [0.35, 4.996, 1.94], [3.463, 4.65, 0.853], [1.584, 1.547, 2.097], [1.832, 2.98, 1.884], [9.604, 8.294, 7.104], [0.142, 7.756, 2.09], [2.734, 3.4, 0.943], [1.831, 9.554, 1.246], [5.612, 9.849, 3.963], [3.401, 5.868, 1.589], [9.382, 5.356, 10.311], [0.022, 3.753, 8.575], [4.414, 4.689, 6.843], [2.041, 8.774, 0.128], [4.253, 9.392, 4.032], [9.194, 8.083, 1.968], [0.992, 1.369, 7.223], [2.284, 8.845, 8.136], [4.796, 7.7, 2.431], [0.171, 5.362, 6.901], [5.829, 6.243, 0.964], [5.827, 2.114, 1.966], [9.542, 2.196, 10.399], [9.88, 5.958, 7.992], [8.244, 0.716, 1.555], [10.21, 2.459, 9.127], [9.058, 0.842, 0.279], [6.135, 8.124, 2.362], [8.981, 7.637, 9.42], [2.286, 6.645, 2.143], [2.235, 0.569, 1.212], [6.558, 9.226, 3.078], [4.522, 3.04, 9.881], [2.468, 7.886, 2.766], [0.104, 1.294, 8.351], [4.638, 4.37, 0.069], [9.142, 10.185, 9.757], [5.294, 10.176, 6.798], [9.841, 4.989, 9.047], [0.865, 6.423, 1.691], [4.692, 0.7, 7.993], [1.182, 4.008, 2.803], [4.632, 6.56, 1.648], [3.422, 2.432, 0.122], [2.488, 9.565, 6.858], [0.54, 4.081, 7.232], [5.92, 2.531, 5.483], [8.857, 6.644, 0.01], [6.812, 7.328, 1.307], [9.34, 3.142, 1.018], [2.824, 9.121, 9.364], [3.787, 8.366, 3.131], [0.745, 1.236, 3.166]], "H": [[4.768, 2.253, 2.203], [1.507, 7.837, 0.041], [6.65, 4.906, 9.861], [1.453, 8.134, 8.134], [9.103, 6.837, 4.744], [0.915, 6.416, 0.588], [7.643, 0.518, 5.437], [0.447, 5.861, 5.983]], "N": [[6.667, 2.823, 2.68], [6.789, 5.261, 4.188], [5.66, 9.95, 0.188], [2.502, 5.857, 5.017], [4.187, 3.89, 3.968], [6.04, 7.91, 8.693], [2.886, 2.264, 5.944], [7.178, 7.746, 5.907], [4.494, 7.595, 6.301], [9.223, 9.494, 4.274]], "Si": [[8.817, 8.172, 5.412], [8.345, 9.588, 2.738], [2.745, 4.855, 3.728], [0.504, 9.958, 3.918], [7.155, 3.022, 6.964], [4.206, 10.288, 9.627], [3.934, 9.192, 5.854], [4.226, 3.248, 5.651], [1.174, 2.79, 6.129], [6.544, 1.006, 0.597], [3.702, 6.136, 6.105], [2.909, 1.045, 7.226], [7.155, 6.036, 5.576], [5.934, 8.316, 7.113], [0.102, 2.802, 3.945], [5.98, 3.807, 4.042], [0.857, 10.177, 6.236], [6.165, 0.658, 5.381], [5.784, 2.129, 8.798], [6.623, 8.609, 10.046], [8.494, 2.387, 2.463]]}}, "run_times": ["melt and quenches on learned NEPs in LAMMPS, and an anneal on PET-MAD-S 1.6, 6 runs (103 to 110 atoms): 3,496 to 7,760 s each on 4 vCPUs (AMD EPYC, Intel Xeon).", "r²SCAN+rVV10 relaxation in VASP, 4 runs (103 to 110 atoms): 227 to 835 s each on 16 vCPUs (AMD EPYC, Intel Xeon).", "a step, with no result, 3 runs: 49 to 2,294 s each on 16 vCPUs (AMD EPYC, Intel Xeon).", "r²SCAN+rVV10 elastic constants in VASP, 4 runs (103 to 110 atoms): 480 to 1,281 s each on 16 vCPUs (AMD EPYC, Intel Xeon).", "HSE06 levels in VASP, 3 runs (103 to 110 atoms): 98 to 148 s each on 16 vCPUs (AMD EPYC).", "r²SCAN optical spectrum in VASP, 3 runs (103 to 110 atoms): 358 to 682 s each on 16 vCPUs (AMD EPYC, Intel Xeon)."]}